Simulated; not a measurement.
{"formula": "Sc4Mo2Si3C3", "space_group": "C2/c", "property": "plasma frequency and Fermi velocity", "method": {"name": "r²SCAN", "program": "The DFT code and BoltzTraP2 26.3.1", "known_error": "In our tests on 28 metals, its plasma frequencies missed the measured ones by 13% in the median and were mostly too high, most of all in the magnets Fe and FeSn, at 1.7 and 2.6 times the measured."}, "notes": ["BoltzTraP2 interpolated the bands from 3655 irreducible k-points. The sums over the Fermi surface are at 300 K, without spin–orbit coupling. The plasma frequency is Drude's, unscreened. All electrons are taken to have one mean free path λ, which isn't calculated. Correlations that make electrons heavier are left out."], "structure": {"cell": {"a": 9.613, "b": 5.595, "c": 13.434, "beta": 103.82}, "sites": [["Sc", "8f", 0.1157, 0.0764, 0.0996], ["Sc", "8f", 0.2134, 0.0889, 0.4], ["Mo", "8f", 0.0622, 0.412, 0.9198], ["Si", "4e", 0, 0.8399, 0.25], ["Si", "8f", 0.1304, 0.4568, 0.249], ["C", "4c", 0.25, 0.25, 0], ["C", "8f", 0.0797, 0.2603, 0.4997]], "relaxed_in": "r²SCAN", "starting_structure": "a calculated one from the Open Quantum Materials Database"}, "values": {"plasma_frequency_eV": 2.03, "rms_fermi_velocity_1e5_m_per_s": 2.96, "resistivity_times_mean_free_path_1e-16_ohm_m2": 39.5, "lowest_plasma_frequency_eV": 1.64, "highest_plasma_frequency_eV": 2.39, "resistivity_times_mean_free_path_along_best_axis_1e-16_ohm_m2": 32.4, "resistivity_times_mean_free_path_along_worst_axis_1e-16_ohm_m2": 49.0}, "ground_state": {"method": "r²SCAN", "program": "dft", "energy_above_hull_meV_per_atom": 11, "magnetic_order": "none"}, "notes_on_the_results": {"notes": ["The plasma frequency is 2.39 eV at 4° from a, 1.99 along b and 1.64 at 4° from the normal to the ab plane, with a root mean square of 2.03. On their own k-mesh, these sums have 0.26 states per eV and atom at the Fermi level.", "The resistivity times λ is 32.4 × 10⁻¹⁶ Ω m² at 3° from a, 40.5 along b and 49.0 at 3° from the normal to the ab plane, with a harmonic mean of 39.5."]}, "run_times": {"this_property": ["r²SCAN single point with band energies, 13 runs (24 atoms, 144 k-points): from 20 s (bands at 70 k-points) to 86 s (bands at 913 k-points) on 16 vCPUs (AMD EPYC), summing to 12 min.", "BoltzTraP2, band interpolation and Boltzmann transport, 4 runs (24 atoms, 8 bands): from 3 s (163 irreducible k-points) to 11 s (1,214 irreducible k-points) on 4 vCPUs (AMD EPYC), summing to 22 s.", "BoltzTraP2, band interpolation and Boltzmann transport (24 atoms, 8 bands, 3,655 irreducible k-points): 37 s on 32 vCPUs (Intel Xeon).", "Together these used 3.5 vCPU-hours."]}}